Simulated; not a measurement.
{"what": "Modifying a surface, as before an etch: O replaced by S, on bare wurtzite ZnO(10-10)", "coverage": "4 exchanges in the cell, which is 3.0 per nm², or 1/2 for each (1×1) cell of the unreconstructed face", "series": "The coverage changes, through 1, 2, 4, 6, 8 and 12 in the cell.", "method": "Plane-wave PAW DFT in our DFT code, with a smooth cutoff centred on 570 eV, a Γ-centred 2×2 mesh, a dipole correction, and Gaussian smearing of 0.02 eV, extrapolated to zero. Slabs and gases were relaxed in r²SCAN+rVV10. RPBE, rev-vdW-DF2 and HSE06 are single points on the r²SCAN+rVV10 structures and lattice, and of those only rev-vdW-DF2 has dispersion. The cell keeps the untreated lattice, so a modified layer can be strained. Energies have no zero-point, thermal or spin–orbit terms, and none is a barrier. Each slab's energy had a search for lower electronic states, spin-polarised ones included (a lighter one in HSE06). Each gas is the lowest of a few shapes, in each functional's own lowest spin, which needn't be the measured ground state.", "starting_surface": "Zn₆₄O₆₄, over 134.1 Å². The slab was cut from the bulk crystal, with 4 bilayers, of which the lowest 2 are held. Its back is bare and relaxed.", "search": "Basin hopping with short anneals, on the learned potentials PET-MAD-XS and PET-MAD-S (1.6), which have no spin, tried 10,381 structures, with the added atoms on the surface, in its bonds and beneath it. The surface's own atoms could move, but none was added or lost beyond the exchange, which fixes only the net composition. A structure didn't count if a molecule had come off, if two like added atoms had bonded, if one lay among the held atoms, or if it stood over 6 Å above the starting top. DFT calculated 16 of them and relaxed 4, with PET-MAD-S choosing the optimiser's steps. The lowest in this cell needn't be the real surface's form, nor one that it can reach.", "known_errors": "This surface's values haven't been checked against measurements. On elemental metals, r²SCAN+rVV10 overbound 14 measured adatoms by a mean 12% of their bonds (0.41 eV), and RPBE erred by 5%. Against nine measured enthalpies of reactions among main-group gases, the bare electronic energies were off by a mean 2% (0.16 eV) in r²SCAN+rVV10, 8% in RPBE, 5% in rev-vdW-DF2 and 2% in HSE06. Against four of tungsten's fluorides, which also lack spin–orbit coupling, r²SCAN+rVV10 overbound by a mean 7% (0.9 eV). Removal energies haven't been checked against measurements, and aren't etch rates. They can jump by several eV between coverages, with how well the hole heals. Of about 1,600 whose remaining atoms another calculation also reached, a fifth were over 10% lower with the rest in its lowest known form. RPBE's removal energies can be far below the others'. In one test each on Si, TiN and HfO₂, relaxing the slabs in RPBE at its own volume raised them by 1, 5 and 19% (up to 0.65 eV), which closed under a fifth of that difference. A second search, twice as hard and from another seed, ended over 0.05 eV a cell above or below the first in 3 of 78 plain overlayers, and in 33 of 76 rebuilt layers. Those 33 differed by a median 3% of the mean reaction energy (0.04 eV), and four by over 10%. On the same structures and one k-point, VASP differed from our DFT code by a mean 0.7% in both 173 reaction energies (0.01 eV) and 100 removal energies (0.03 eV).", "lowest_structure_in_r²SCAN+rVV10": "The added atoms lie on the surface, and break none of its back bonds.", "reaction_energies_eV (negative is downhill)": [{"reaction": "O(surface) + H₂S(g) → S(surface) + H₂O(g)", "mean_from_the_starting_surface": {"r²SCAN+rVV10": -1.21, "RPBE": -1.09, "rev-vdW-DF2": -1.14, "HSE06": -1.22}, "methods_on_its_sign": "they agree", "mean_from_2_to_4_in_the_cell": {"r²SCAN+rVV10": -1.2, "RPBE": -1.08, "rev-vdW-DF2": -1.13, "HSE06": -1.2}}, {"reaction": "O(surface) + 1/2 S₂(g) → S(surface) + 1/2 O₂(g)", "mean_from_the_starting_surface": {"r²SCAN+rVV10": 0.46, "RPBE": 0.5, "rev-vdW-DF2": 0.52, "HSE06": 0.46}, "methods_on_its_sign": "they agree"}], "the_modified_layer": {"about": "All in r²SCAN+rVV10, as means over each group. For the surface's own atoms, two numbers are the values before and after the modification. Bonds are judged by distance. A back bond joins two of the starting surface's atoms, other than H and terminal groups, and counts as broken once it's 25% longer or another atom has gone into it. ICOHP (more negative for a stronger covalent bond, and not a bond energy) and the bond order ICOBI come from our DFT code's own, still provisional projection, and compare only between bonds of the same elements. Bader's charges are left out where their basins are in doubt. Löwdin's depend on the projection, and show only trends.", "added_atoms": [{"atoms": "4 S, bonded to 3 Zn", "height_over_those_Å": 1.33, "Bader_charge_e": -0.9, "Löwdin_charge_e": -0.98, "S–Zn": {"length_Å": 2.253, "range_Å": [2.2, 2.28], "ICOHP_eV": -2.52, "ICOBI": 0.43}}], "lowest_and_highest_added_atom_over_the_starting_top_Å": [0.71, 0.72], "mean_distance_to_the_nearest_like_added_atom_Å": {"S": 6.11}, "the_surface's_atoms": [{"atoms": "12 Zn, bonded to 1 S of the added atoms", "rise_Å": 0.04, "Bader_charge_e": [1.27, 1.16], "change_of_Löwdin_charge_e": -0.07, "back_bonds_an_atom": {"before": 3.7, "kept": 2.7, "lost_in_the_exchange": 1.0}, "kept_back_bonds": {"to": "O", "length_Å": [1.959, 1.952], "ICOHP_eV": [-2.03, -2.02], "ICOBI": [0.252, 0.246]}}], "broken_back_bonds_in_the_cell": 0}, "levels_eV": {"about": "The edges are the highest filled and lowest empty levels on the mesh, from the vacuum over the top face. The whole slab's are often states of its untreated back. They are a thin slab's, which may be surface states, and aren't the bulk's ionisation energy or electron affinity.", "edges": {"r²SCAN+rVV10": {"before": {"whole_slab": [-5.91, -4.65]}, "after": {"whole_slab": [-6.02, -5.0]}}, "HSE06": {"before": {"whole_slab": [-6.7, -4.17]}, "after": {"whole_slab": [-6.63, -4.55]}}}, "rise_of_the_vacuum_level_over_the_held_atoms'_potential": {"r²SCAN+rVV10": 0.41, "RPBE": 0.41, "rev-vdW-DF2": 0.33, "HSE06": 0.45}}, "other_structures": {"others_that_r²SCAN+rVV10_relaxed_to_within_0.01_to_0.2_eV_a_cell": 1, "some_with_other_sites_or_bonds (which needn't be the next lowest)": [{"r²SCAN+rVV10_energy_above_this_one_eV_a_cell": 0.83, "added_atoms": "3 S bonded to 3 Zn; 1 S bonded to 4 Zn, with at least one of those over 0.6 Å above it. Broken bonds of the surface's own: 0."}]}, "structure": {"about": "Relaxed in r²SCAN+rVV10, in Cartesian Å, and without its 64 deepest atoms.", "cell": [[12.903, 0.0, 0.0], [0.0, 10.392, 0.0], [0.0, 0.0, 29.0]], "added": ["S 11.29 4.65 12.03", "S 1.61 9.85 12.03", "S 8.07 9.85 12.03", "S 4.84 4.65 12.03"], "others": ["O 1.61 4.45 11.23", "O 11.29 9.65 11.23", "O 8.07 4.45 11.23", "O 4.84 9.65 11.23", "Zn 1.61 7.86 11.11", "Zn 4.84 2.66 11.11", "Zn 8.07 7.86 11.11", "Zn 11.29 2.66 11.11", "Zn 4.84 7.83 10.98", "Zn 8.07 2.63 10.98", "Zn 11.29 7.83 10.98", "Zn 1.62 2.63 10.98", "Zn 0.00 5.12 10.49", "Zn 9.67 5.12 10.49", "Zn 3.23 10.32 10.49", "Zn 6.45 10.32 10.49", "Zn 6.46 5.12 10.49", "Zn 12.90 10.32 10.49", "Zn 9.68 10.32 10.49", "Zn 3.22 5.12 10.49", "O 0.04 7.09 10.32", "O 9.64 7.09 10.32", "O 3.27 1.90 10.32", "O 6.41 1.90 10.32", "O 6.49 7.09 10.32", "O 12.87 1.90 10.32", "O 3.19 7.09 10.32", "O 9.72 1.90 10.32", "O 12.88 4.53 8.56", "O 9.70 4.53 8.56", "O 3.21 9.73 8.56", "O 6.47 9.73 8.56", "O 0.02 9.73 8.56", "O 6.43 4.53 8.56", "O 9.66 9.73 8.56", "O 3.24 4.53 8.56", "Zn 0.02 7.76 8.45", "Zn 6.44 2.57 8.45", "Zn 9.66 7.76 8.45", "Zn 3.24 2.57 8.45", "Zn 6.47 7.76 8.45", "Zn 12.89 2.57 8.44", "Zn 3.21 7.76 8.44", "Zn 9.69 2.57 8.44", "Zn 1.61 5.14 7.65", "Zn 11.29 10.33 7.65", "Zn 4.84 10.33 7.65", "Zn 8.06 5.14 7.65", "Zn 1.61 10.37 7.63", "Zn 4.84 5.17 7.63", "Zn 8.06 10.37 7.63", "Zn 11.29 5.17 7.63", "O 4.84 7.14 7.56", "O 1.61 1.94 7.56", "O 8.07 1.94 7.56", "O 11.29 7.14 7.56", "O 1.61 7.11 7.54", "O 4.84 1.91 7.54", "O 8.07 7.11 7.54", "O 11.29 1.91 7.54"]}, "run_times": ["r²SCAN+rVV10 relaxation of the starting surface in our DFT code, with other functionals' single points (128 atoms): 846 s on 16 vCPUs (AMD EPYC).", "r²SCAN+rVV10 relaxations of a gas in our DFT code, with other functionals' single points, 4 runs (2 to 3 atoms): 143 to 800 s each on 8 vCPUs (AMD EPYC).", "relaxations with the treatment undone, on the learned potential PET-MAD-S (1.6): 208 s on 16 vCPUs (Intel Xeon).", "HSE06 single points in our DFT code, from r²SCAN+rVV10's states, 2 runs (128 atoms): 44 to 46 s each on one H200.", "basin hopping on the learned potentials PET-MAD-XS and PET-MAD-S (1.6), 2 runs (128 atoms): 930 to 1,050 s each on 16 vCPUs (AMD EPYC, Intel Xeon).", "r²SCAN+rVV10 relaxations of a coverage's candidates in our DFT code, with other functionals' single points (128 atoms): 2,515 s on 16 vCPUs (Intel Xeon)."]}